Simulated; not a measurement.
{"formula": "BaMn2V2O8", "space_group": "R-3", "property": "band gap and magnetic moments under pressure", "method": {"name": "r²SCAN+U (U = 1.7 eV on Mn and 1 eV on V), from cells of slightly less and more volume with the shape and atoms relaxed, at 0 K", "program": "dft", "known_error": "In our tests of r²SCAN on nine mostly stiff crystals without moments, the gap's dE/d ln V was on average 1.0 eV from the measured one and its dE/dP 7 meV per GPa, though a soft crystal's error per GPa can be many times that, and those tests say nothing of a magnet's slopes."}, "notes": ["The remaining notes are on the crystal's structure and ground state.", "In our tests on oxides of divalent Mn or Ni, the gap in r²SCAN with a U was mostly too narrow, by up to 1.8 eV.", "r²SCAN+U can choose the wrong magnetic order, or give one to a crystal that really has none."], "caution": "The crystal's structure or ground state is in some doubt; see the notes after the results.", "values": {"gap_slope_with_pressure_meV_per_GPa": -20.2, "gap_slope_with_log_volume_eV": 1.31, "least_direct_gap_slope_with_log_volume_eV": 1.3, "log_moment_slope_with_log_volume": 0.06, "hydrostatic_bulk_modulus_GPa": 65.2}, "structure": {"cell": {"a": 5.184, "c": 22.312}, "sites": [["Ba", "3a", 0, 0, 0], ["Mn", "6c", 0, 0, 0.1739], ["V", "6c", 0, 0, 0.4211], ["O", "6c", 0, 0, 0.3468], ["O", "18f", -0.003, 0.3548, 0.7781]], "relaxed_in": "r²SCAN+U (U = 1.7 eV on Mn and 1 eV on V)", "starting_structure": "a calculated one from the Open Quantum Materials Database"}, "ground_state": {"method": "r²SCAN+U", "program": "dft", "energy_above_hull_meV_per_atom": 12, "band_gap_eV": 2.5, "magnetic_order": "antiferromagnetic"}, "notes_on_the_results": {"notes": ["With 2% less and more volume (steps of 0.02 in ln V), and the shape and atoms relaxed, in the same magnetic order, the pressure changes by +1.40 and −1.20 GPa, which is a bulk modulus of 65.2 GPa. Each 1% of volume changes a by 0.13% and c by 0.74%.", "The r²SCAN+U gap changes by −28 meV when squeezed and by +25 meV when stretched, so dE/d ln V is 1.31 eV and dE/dP is −20.2 meV per GPa.", "The least direct gap changes by −27 meV when squeezed and by +25 meV when stretched, so its dE/d ln V is 1.30 eV and its dE/dP is −19.9 meV per GPa.", "The integral of the spin density's size, which is 0.74 μB per atom, changes by −0.12% when squeezed and by +0.11% when stretched, so d ln m/d ln V is 0.06.", "The remaining notes are on the crystal's structure and ground state.", "The crystal lies 12 meV per atom above another structure of this formula, a measured one (COD 2002586) in space group I4_1/acd."]}, "run_times": {"this_property": ["r²SCAN+U relaxation in a fixed cell, 5 runs (13 atoms, 196 k-points, spin-polarised): from 17 s (3 steps) to 31 s (5 steps) on 16 vCPUs (AMD EPYC), summing to 1.9 min.", "r²SCAN+U single point with band energies, 3 runs (13 atoms, 196 k-points, bands at 36 k-points, spin-polarised): 15 to 19 s each on 16 vCPUs (AMD EPYC), summing to 49 s.", "Together these used 44 vCPU-minutes."]}}